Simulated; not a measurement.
{"formula": "Hf3Ir2CuAl3", "space_group": "P-62m", "property": "relaxed structure and formation energy", "method": {"name": "r²SCAN", "program": "dft", "known_error": "On alloys and other crystals with few anions or none in our tests, it missed measured formation enthalpies by 0.05 eV per atom and volumes by 1.5% on average. Its competing phases and elements may have used any of our builds. Put on one zero, their energies agreed within 0.13 meV per atom in nine of ten, but about one magnetic run in fifty ended in another state."}, "notes": ["The values with spin–orbit coupling rest on a further run, with no atom moved. All the others leave it out.", "The hull is built from a list of measured and predicted phases of these elements, in the same method. Most of those were relaxed by a learned potential and then loosely by DFT, which in a few left the potential's cell as it was.", "In our tests the cohesive energies of 22 transition metals missed by 0.4 eV per atom on average, and a compound carries its elements' errors in proportion.", "The states at the Fermi level are averaged over about 0.1 eV.", "The formation energy is relative to hcp Hf, fcc Ir, fcc Cu and fcc Al.", "Our list of phases has no other structure of this formula, so none was compared."], "structure": {"cell": {"a": 7.184, "c": 3.362}, "sites": [["Hf", "3f", 0.4001, 0, 0], ["Ir", "2d", "1/3", "2/3", 0.5], ["Cu", "1a", 0, 0, 0], ["Al", "3g", 0.7428, 0, 0.5]], "relaxed_in": "r²SCAN", "before_relaxation": {"source": "a calculated one from the Open Quantum Materials Database", "space_group": "P-62m", "cell": {"a": 7.115, "c": 3.451}, "sites": [["Hf", "3f", 0.4044, 0, 0], ["Ir", "2d", "1/3", "2/3", 0.5], ["Cu", "1a", 0, 0, 0], ["Al", "3g", 0.7454, 0, 0.5]]}}, "values": {"formation_energy_eV_per_atom": -0.819, "energy_above_hull_meV_per_atom": 11, "cohesive_energy_eV_per_atom": 6.15, "band_gap_eV": 0.0, "states_at_fermi_level_per_eV_per_atom": 0.22, "unenhanced_sommerfeld_coefficient_mJ_per_K2_per_mol_of_atoms": 0.52, "density_g_per_cm3": 11.76, "volume_Å3_per_atom": 16.7, "magnetic_order": "none", "formation_energy_with_spin_orbit_eV_per_atom": -0.824, "band_gap_with_spin_orbit_eV": 0.0, "states_at_fermi_level_with_spin_orbit_per_eV_per_atom": 0.22, "dimensions_of_bonding": 3, "is_polar": false, "nearest_neighbours_Å": {"Cu–Al": 2.5, "Ir–Al": 2.71, "Hf–Ir": 2.76}, "neighbours": {"Hf": "4 Ir at 2.76 Å, 1 Cu at 2.87 Å, 6 Al (2 at 2.98 and 4 at 3.03 Å) and 2 Hf at 3.36 Å", "Ir": "3 Al at 2.71 Å and 6 Hf at 2.76 Å", "Cu": "6 Al at 2.50 Å and 3 Hf at 2.87 Å", "Al": "2 Cu at 2.50 Å, 2 Ir at 2.71 Å and 6 Hf (2 at 2.98 and 4 at 3.03 Å)"}, "shortest_distances_of_other_pairs_Å": {"Al–Al": 3.2, "Ir–Ir": 3.36, "Cu–Cu": 3.36}, "lowest_mixture_of_other_formulas": [{"formula": "HfIrAl", "space_group": "Pnma", "share_of_atoms": 0.5, "formation_energy_eV_per_atom": -1.016, "structure_is_from": "OQMD"}, {"formula": "Hf3IrCu2Al3", "space_group": "P-62m", "share_of_atoms": 0.5, "formation_energy_eV_per_atom": -0.643, "structure_is_from": "OQMD"}], "energy_above_that_mixture_meV_per_atom": 11}, "notes_on_the_results": {"notes": ["DFT reaches this structure both by itself and after a learned potential has taken the relaxation's first steps. No distortion of lower symmetry was looked for, except any that an order of spins or orbitals brings, so the crystal may be unstable against one.", "No lower state came from starting with parallel or opposed spins.", "Its electrons could fill whole bands, but these overlap the next by at least 1.50 eV."]}, "run_times": {"relaxation_and_ground_state": ["The learned potential PET-MAD, first guess at the structure, which DFT may not use (9 atoms): 8 s on 4 vCPUs (AMD EPYC).", "r²SCAN single point, 12 runs: from 9 s (9 atoms, 275 k-points, light settings) to 47 s (18 atoms, 150 k-points, spin-polarised, light settings) on 4 vCPUs (AMD EPYC), summing to 4.5 min.", "r²SCAN single point (18 atoms, 198 k-points, spin-polarised, light settings): 43 s on 16 vCPUs (AMD EPYC).", "r²SCAN relaxation, 2 runs (9 atoms): 18 s (128 k-points, 5 steps) and 35 s (300 k-points, 9 steps) on 4 vCPUs (AMD EPYC).", "r²SCAN relaxation (9 atoms, 735 k-points, 4 steps): 16 s on 16 vCPUs (AMD EPYC).", "r²SCAN single point with band energies (9 atoms, 432 k-points, bands at 144 k-points): 12 s on 16 vCPUs (AMD EPYC).", "r²SCAN single point with density of states (9 atoms, 144 k-points, 1,152-point k-mesh for the density of states): 22 s on 4 vCPUs (AMD EPYC).", "r²SCAN+SOC single point with density of states (9 atoms, 144 k-points, 1,152-point k-mesh for the density of states): 23 s on 16 vCPUs (AMD EPYC).", "Together these used 49 vCPU-minutes."]}}